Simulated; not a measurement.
{"formula": "Sc4Cu2AuGa", "space_group": "R-3m", "property": "relaxed structure and formation energy", "method": {"name": "r²SCAN", "program": "our DFT code", "known_error": "On alloys and other crystals with few anions or none in our tests, it missed measured formation enthalpies by 0.05 eV per atom and volumes by 1.5% on average. Its competing phases and elements may have used any of our builds. Put on one zero, their energies agreed within 0.13 meV per atom in nine of ten, but about one magnetic run in fifty ended in another state."}, "notes": ["A learned potential took the relaxation's first steps, and DFT finished it. No distortion of lower symmetry was looked for, except any that an order of spins or orbitals brings, so the crystal may be unstable against one.", "The values with spin–orbit coupling rest on a further run, with no atom moved. All the others leave it out. In our tests on six compounds, our DFT code and VASP differed by 0.01 eV per atom on average in the coupling's effect on the formation energy.", "The hull is built from a list of measured and predicted phases of these elements, in the same method. Most of those were relaxed by a learned potential and then loosely by DFT, which in a few left the potential's cell as it was.", "In our tests the cohesive energies of 22 transition metals missed by 0.4 eV per atom on average, and a compound carries its elements' errors in proportion.", "The states at the Fermi level are averaged over about 0.1 eV.", "A label such as Sc1 counts that element's sites, in the structure's order.", "The formation energy is relative to hcp Sc (ferromagnetic in r²SCAN, unlike the real metal; the moments lower that metal by about 40 meV per Sc atom), fcc Cu, fcc Au and α-Ga.", "Our list of phases has no other structure of this formula, so none was compared."], "structure": {"cell": {"a": 4.67, "c": 22.932}, "sites": [["Sc", "6c", 0, 0, 0.125], ["Sc", "6c", 0, 0, 0.3751], ["Cu", "6c", 0, 0, 0.2465], ["Au", "3a", 0, 0, 0], ["Ga", "3b", 0, 0, 0.5]], "relaxed_in": "r²SCAN", "before_relaxation": {"source": "a calculated one from the Alexandria database", "space_group": "R-3m", "cell": {"a": 4.702, "c": 23.115}, "sites": [["Sc", "6c", 0, 0, 0.1253], ["Sc", "6c", 0, 0, 0.3753], ["Cu", "6c", 0, 0, 0.2467], ["Au", "3a", 0, 0, 0], ["Ga", "3b", 0, 0, 0.5]]}}, "values": {"formation_energy_eV_per_atom": -0.533, "energy_above_hull_meV_per_atom": 13, "cohesive_energy_eV_per_atom": 4.3, "band_gap_eV": 0.0, "states_at_fermi_level_per_eV_per_atom": 0.62, "unenhanced_sommerfeld_coefficient_mJ_per_K2_per_mol_of_atoms": 1.46, "density_g_per_cm3": 6.6, "volume_Å3_per_atom": 18.05, "magnetic_order": "none", "formation_energy_with_spin_orbit_eV_per_atom": -0.547, "band_gap_with_spin_orbit_eV": 0.0, "states_at_fermi_level_with_spin_orbit_per_eV_per_atom": 0.61, "dimensions_of_bonding": 3, "is_polar": false, "nearest_neighbours_Å": {"Sc–Cu": 2.79, "Sc–Au": 2.86, "Sc–Ga": 2.86}, "neighbours": {"Sc1": "4 Cu (1 at 2.79 and 3 at 2.84 Å), 3 Ga at 2.86 Å, 1 Au at 2.87 Å and 6 Sc at 3.30 Å", "Sc2": "3 Au at 2.86 Å, 1 Ga at 2.87 Å, 4 Cu (3 at 2.89 and 1 at 2.95 Å) and 6 Sc (3 at 3.30 and 3 at 3.31 Å)", "Cu": "8 Sc at 2.79 to 2.95 Å, 3 Ga at 3.26 Å and 3 Au at 3.35 Å", "Au": "8 Sc (6 at 2.86 and 2 at 2.87 Å) and 6 Cu at 3.35 Å", "Ga": "8 Sc (6 at 2.86 and 2 at 2.87 Å) and 6 Cu at 3.26 Å"}, "lowest_mixture_of_other_formulas": [{"formula": "Sc2Au", "space_group": "Pnma", "share_of_atoms": 0.375, "formation_energy_eV_per_atom": -0.715, "structure_is_from": "the Materials Project"}, {"formula": "ScCuGa", "space_group": "Imm2", "share_of_atoms": 0.375, "formation_energy_eV_per_atom": -0.561, "structure_is_from": "Alexandria"}, {"formula": "ScCu", "space_group": "Pm-3m", "share_of_atoms": 0.25, "formation_energy_eV_per_atom": -0.27, "structure_is_from": "the Materials Project"}], "energy_above_that_mixture_meV_per_atom": 13}, "notes_on_the_results": {"notes": ["No lower state came from starting with parallel or opposed spins."]}, "run_times": {"relaxation_and_ground_state": ["The learned potential PET-MAD, first guess at the structure, which DFT may not use (8 atoms): 12 s on 4 vCPUs (AMD EPYC).", "Our DFT code, r²SCAN single point, 11 runs: from 8 s (8 atoms, 256 k-points, light settings) to 31 s (16 atoms, 128 k-points, spin-polarised, light settings) on 4 vCPUs (AMD EPYC), summing to 3.2 min.", "Our DFT code, r²SCAN relaxation (8 atoms, 256 k-points, 4 steps): 13 s on 4 vCPUs (AMD EPYC).", "Our DFT code, r²SCAN single point with band energies (8 atoms, 338 k-points, bands at 154 k-points): 25 s on 4 vCPUs (AMD EPYC).", "Our DFT code, r²SCAN single point with density of states (8 atoms, 108 k-points, 864-point k-mesh for the density of states): 14 s on 4 vCPUs (AMD EPYC).", "Our DFT code, r²SCAN+SOC single point with density of states (8 atoms, 108 k-points, 864-point k-mesh for the density of states): 16 s on 16 vCPUs (AMD EPYC).", "Together these used 21 vCPU-minutes."]}}